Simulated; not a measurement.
{"formula": "Cu2WTe4", "space_group": "I-42m", "property": "one free layer's structure and bands, and the energy to peel it off the crystal", "method": {"name": "r²SCAN+rVV10, with HSE06 for the gap that is marked so", "program": "dft", "known_error": "In our tests its exfoliation energies lay within the wide scatter of measurements for three crystals and 35% under the one measurement for a fourth, the gaps of 11 monolayers were on average a fifth narrower than tunnelling spectra give on a substrate (which itself narrows them), and the ionisation energies of three dichalcogenides were within 0.15 eV of the usual values on a substrate, so that with the narrow gaps their affinities came out 0.4 to 0.6 eV too large, while wide-gap BN's ionisation energy was 1.5 eV too small. Those tests were all without HSE06."}, "notes": ["The layer's other figures leave out spin–orbit coupling.", "The shortest contact between the crystal's layers is Te–Te.", "The layer was relaxed with about 14 Å of vacuum between its images, keeping its symmetry, and wasn't tested for distortions or unstable vibrations. Its cell is converged to about 0.3% by its stress, with any steps made between relaxations in fixed cells.", "The space group and the ground state are the bulk crystal's, as are the sizes of the errors in the later notes, though their warnings about the method hold for the layer too.", "The remaining notes are on the crystal's structure and ground state.", "r²SCAN+rVV10 puts Cu's and Ag's filled d levels too high, so such a compound's gap is typically 0.6 to 1.1 eV too narrow, and can close.", "With spin–orbit coupling a gap in r²SCAN+rVV10 is usually too narrow, so it needn't be nearer the real one than the gap without."], "caution": "Some of these results are doubtful; see the notes after them.", "structure": {"free_layer": {"layer_group_in_its_standard_setting": "p-42m", "cell": {"a": 5.747, "b": 5.747, "gamma": 90.0}, "columns": ["element", "x", "y", "height_Å"], "atoms": [["Cu", 0.0, 0.5, 0.0], ["Cu", 0.5, 0.0, 0.0], ["W", 0.5, 0.5, 0.0], ["Te", 0.2492, 0.7508, -1.562], ["Te", 0.7508, 0.2492, -1.562], ["Te", 0.2492, 0.2492, 1.562], ["Te", 0.7508, 0.7508, 1.562]], "relaxed_in": "r²SCAN+rVV10"}, "bulk_crystal": {"cell": {"a": 5.728, "c": 11.866}, "sites": [["Cu", "4c", 0, 0.5, 0], ["W", "2a", 0, 0, 0], ["Te", "8i", 0.2509, 0.2509, 0.1326]], "relaxed_in": "r²SCAN+rVV10", "starting_structure": "a calculated one from the Alexandria database"}}, "values": {"exfoliation_energy_meV_per_Å2": 23.3, "exfoliation_energy_meV_per_atom": 109, "layer_band_gap_eV": 0.8, "layer_gap_is_direct": false, "layer_least_direct_gap_eV": 1.21, "layer_valence_top_at": "M", "layer_conduction_bottom_at": "Γ", "layer_band_gap_hse06_eV": 1.19, "layer_band_gap_with_spin_orbit_eV": 0.8, "layer_ionisation_energy_eV": 4.76, "layer_electron_affinity_eV": 3.97, "layer_magnetic_order": "none", "layer_thickness_between_outermost_nuclei_Å": 3.12, "layer_strain_when_freed_percent": 0.3, "layer_spacing_in_the_crystal_Å": 5.93, "shortest_contact_between_layers_Å": 4.0}, "ground_state": {"method": "r²SCAN+rVV10", "program": "dft", "energy_above_hull_meV_per_atom": 34, "magnetic_order": "none"}, "notes_on_the_results": {"notes": ["Where the edges lie is less sure than the gap, since other valleys may come close.", "In HSE06, by the DFT code, at the same positions and without spin–orbit coupling, the layer's gap is 1.19 eV, indirect by 0.47 eV. The crystal's gap in HSE06 is 1.11 eV.", "In the DFT code's r²SCAN+rVV10, the layer's gap is 0.80 eV with spin–orbit coupling and 0.80 eV without.", "The remaining notes are on the crystal's structure and ground state.", "An estimate puts this formula's other structure higher. It rests on a stored DFT result in the DFT code's r²SCAN+rVV10."]}, "run_times": {"this_property": ["r²SCAN+rVV10 single point, 8 runs (7 atoms): from 13 s (36 k-points, cell with vacuum) to 60 s (252 k-points) on 4 vCPUs (AMD EPYC), summing to 3.8 min.", "r²SCAN+rVV10 relaxation in a fixed cell, 3 runs (7 atoms, 36 k-points, cell with vacuum, 4 steps): 19 to 25 s each on 4 vCPUs (AMD EPYC), summing to 65 s.", "r²SCAN+rVV10 single point with band energies, 2 runs (7 atoms, 36 k-points, bands at 42 k-points, cell with vacuum): 14 to 16 s each on 16 vCPUs (AMD EPYC).", "r²SCAN+rVV10 single point with band energies, 2 runs (7 atoms, 36 k-points, bands at 15 k-points, cell with vacuum): 22 to 24 s each on 4 vCPUs (AMD EPYC).", "HSE06 single point with band energies (7 atoms, 36 k-points, bands at 2 k-points): 43 s on 32 vCPUs (AMD EPYC).", "HSE06 single point with band energies (7 atoms, 75 k-points, bands at 3 k-points): 37 s on 16 vCPUs (AMD EPYC).", "HSE06 single point (7 atoms, 36 k-points): 1.7 min on 32 vCPUs (AMD EPYC).", "HSE06 single point (7 atoms, 75 k-points): 43 s on 16 vCPUs (AMD EPYC).", "r²SCAN+rVV10+SOC single point with band energies (7 atoms, 18 k-points, bands at 10 k-points): 21 s on 16 vCPUs (AMD EPYC).", "Together these used 2.2 vCPU-hours."]}}